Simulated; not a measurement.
{"formula": "CaTe", "space_group": "Fm-3m", "property": "a first look at the mean thermal expansion and, from orthorhombic up, each axis's", "method": {"name": "quasi-harmonic phonons in a learned potential, starting from the crystal as relaxed in r²SCAN+rVV10", "program": "the learned potential PET-OMat", "settings": {"potential": "PET-OMat"}, "run_in": "PET-OMat", "by_quantity": ["bulk modulus: PET-OMat, Reuss's bound at 300 K, on a structure that the potential relaxed and DFT didn't", "Grüneisen parameter, linear thermal expansion: PET-OMat, quasi-harmonic to first order, on a structure that the potential relaxed and DFT didn't, at 300 K", "heat capacity: PET-OMat, quasi-harmonic to first order, at constant pressure, on a structure that the potential relaxed and DFT didn't, at 300 K", "mean linear thermal expansion: PET-OMat, quasi-harmonic to first order, on a structure that the potential relaxed and DFT didn't"], "in_general": "The potential, not DFT, relaxes the crystal, whose phonons are calculated with it pulled and pushed. Grüneisen's relation gives the expansion, at the volume of 0 K. A potential's phonons can change erratically with strain. Which axis expands most is often wrong. The potential gives the forces and stresses. Our own scripts relax the crystal and take its compliance and force constants by finite differences, phonopy interpolates those, and the scripts sum over the modes.", "caveats": ["This first-order formula was chosen here over the full quasi-harmonic one because it matched measured expansions better, and this crystal may have been among those compared."]}, "notes": ["Thermal expansion, quasi-harmonic to first order, in the learned potential PET-OMat, which learned PBE. The potential itself relaxed the crystal, to 32.76 Å³ per atom, and every value here is for that structure, which DFT didn't relax. The phonons are on a dense mesh, with the crystal pulled and pushed a little. It leaves out electrons, spins, defects, melting and other changes of phase, and any anharmonicity beyond the modes' shift with strain."], "values": {"mean_linear_thermal_expansion_at_300_K_by_a_learned_potential_in_10⁻⁶/K": 16.6, "mean_linear_thermal_expansion_from_300_to_1000_K_by_a_learned_potential_in_10⁻⁶/K": 17.0, "mean_Grüneisen_parameter_at_300_K_by_a_learned_potential": 1.47, "thermal_pressure_coefficient_at_300_K_by_a_learned_potential_in_MPa/K": 1.8, "Reuss_bulk_modulus_at_300_K_by_a_learned_potential_in_GPa": "34.5 (and 36.9 at 0 K without vibrations)", "heat_capacity_at_constant_pressure_at_300_K_by_a_learned_potential_in_J/(K·mol_of_atoms)": 24.7, "thermal_expansion_along_a_at_300_K_by_a_learned_potential_in_10⁻⁶/K": 16.6, "thermal_expansion_along_b_at_300_K_by_a_learned_potential_in_10⁻⁶/K": 16.6, "thermal_expansion_along_c_at_300_K_by_a_learned_potential_in_10⁻⁶/K": 16.6}, "structure": {"cell": {"a": 6.348}, "sites": [["Ca", "4a", 0, 0, 0], ["Te", "4b", 0.5, 0.5, 0.5]], "relaxed_in": "r²SCAN+rVV10", "starting_structure": "a measured one from the Crystallography Open Database"}, "notes_on_the_results": {"notes": ["At 300 K the mean linear coefficient is 16.6 × 10⁻⁶/K. The mean coefficient is 12.8 at 100 K, 15.9 at 200 K, 16.8 at 400 K, 17.0 at 500 K, 17.1 at 700 K and 17.1 at 1000 K, and averages 17.0 from 300 to 1000 K. The modes and the stiffness are kept as at 0 K, so a real crystal's coefficient usually rises further when hot.", "At 300 K the coefficient is the mean Grüneisen parameter, 1.47, times the heat capacity, 1.22 J/(K cm³), over three times the bulk modulus, 36.2 GPa by Reuss's bound, all at the volume that zero-point motion gives at 0 K. The first two multiply to the thermal pressure coefficient, by which the pressure rises at fixed volume: 1.80 MPa/K.", "The lower half of the modes, at 74 cm⁻¹ on average and with 87% of their kinetic energy on Te, have a Grüneisen parameter of 0.93, and add 5.3 × 10⁻⁶/K to the mean coefficient. For the upper half (158 cm⁻¹, 87% on Ca) those are 2.04 and 11.3.", "Zero-point motion changes the static crystal's volume by +0.48%, and warming to 300 K by a further +1.12%. That takes the bulk modulus from the static crystal's 36.9 GPa to 34.5. The heat capacity at 300 K is 24.2 J/(K·mol of atoms) at constant volume, and 24.7 at constant pressure."]}, "run_times": {"this_calculation": ["The learned potential PET-OMat, relaxation (2 atoms): 10 s on 4 vCPUs (AMD EPYC).", "The learned potential PET-OMat, relaxation, and quasi-harmonic phonons in supercells (2-atom unit cell): 28 s on 4 vCPUs (AMD EPYC).", "Together these used 2.5 vCPU-minutes."]}}